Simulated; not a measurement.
{"material": "amorphous Ge₄₈Se₃₂S₂₀", "nominal_atomic_percent": {"Ge": 48.0, "S": 20.0, "Se": 32.0}, "how_its_cells_were_made": "A learned potential (a NEP) cooled 6 melts of about 100 atoms (starting temperature 1200 K) at 0.7 K/ps, under 0.3 GPa, and another, PET-MAD, annealed them. VASP, in r²SCAN+rVV10 without spin, then relaxed each glass's atoms and volume at 0 K. The melts were cooled under a load, which was chosen to bring six trial glasses near their measured densities. So fast a quench leaves more disorder than a real glass has, and the composition may really crystallise or unmix.", "cell": "Number 2 of 6. One cell's values scatter about the glass's.", "atoms_in_the_cell": {"Ge": 48, "S": 20, "Se": 32}, "structure": {"method": "A learned potential's quench, last relaxed in r²SCAN+rVV10 by our DFT code.", "cubic_cell_side_angstrom": 13.709, "positions_angstrom": {"Ge": [[12.69, 3.53, 2.78], [11.24, 3.21, 0.55], [0.06, 8.12, 1.58], [8.76, 2.72, 9.86], [7.65, 11.13, 2.38], [12.73, 0.87, 1.24], [13.58, 1.36, 11.67], [9.29, 7.02, 6.88], [5.18, 2.25, 12.41], [12.48, 7.83, 10.54], [11.65, 12.65, 2.68], [2.77, 11.47, 11.02], [5.27, 2.29, 5.61], [5.6, 7.06, 4.55], [5.7, 2.5, 3.05], [2.88, 11.21, 6.31], [6.86, 3.61, 7.02], [12.52, 9.47, 5.3], [1.38, 9.35, 5.41], [7.27, 5.75, 5.91], [11.74, 12.39, 10.47], [8.01, 9.23, 6.3], [0.44, 4.41, 9.79], [2.77, 3.47, 1.38], [11.55, 7.13, 0.47], [7.45, 1.89, 1.27], [2.99, 6.58, 4.27], [11.17, 10.76, 13.63], [9.05, 12.01, 5.16], [6.76, 7.39, 9.45], [3.91, 11.81, 13.15], [0.65, 5.41, 3.14], [2.27, 2.3, 7.61], [13.52, 1.44, 7.75], [6.12, 6.08, 1.06], [4.87, 0.28, 0.11], [8.97, 7.35, 12.37], [4.24, 8.81, 7.53], [4.74, 8.61, 12.45], [0.27, 11.2, 10.69], [9.27, 9.16, 10.57], [9.34, 2.48, 4.59], [9.95, 5.96, 3.76], [13.01, 11.48, 6.89], [4.05, 0.72, 8.44], [1.42, 12.72, 3.63], [5.67, 1.6, 10.08], [4.08, 9.9, 2.39]], "S": [[8.41, 11.29, 7.17], [5.79, 10.54, 12.97], [5.25, 6.75, 8.0], [1.11, 12.83, 6.09], [0.76, 0.3, 13.45], [7.98, 4.45, 4.04], [7.14, 3.18, 13.19], [3.18, 3.06, 5.62], [9.78, 11.96, 1.53], [8.65, 6.31, 9.05], [9.87, 8.82, 0.4], [12.8, 7.06, 3.5], [2.22, 8.62, 3.33], [7.28, 9.57, 9.48], [6.99, 13.49, 0.61], [0.85, 0.57, 9.86], [4.74, 4.51, 2.49], [6.89, 7.51, 2.79], [5.72, 9.2, 5.51], [0.08, 1.61, 3.16]], "Se": [[9.73, 11.39, 11.56], [11.42, 12.83, 8.18], [2.71, 4.08, 9.17], [11.2, 6.23, 11.78], [9.18, 9.82, 4.16], [2.32, 7.35, 6.54], [13.17, 10.79, 3.27], [5.95, 6.75, 11.58], [3.95, 7.46, 0.62], [13.68, 3.7, 12.04], [3.79, 1.14, 2.1], [9.96, 5.43, 1.28], [3.41, 3.71, 12.73], [11.35, 4.0, 4.76], [11.27, 0.74, 11.61], [2.32, 10.9, 0.88], [4.14, 12.15, 9.22], [7.71, 0.48, 10.24], [3.72, 11.89, 4.07], [13.41, 9.3, 12.15], [3.17, 9.1, 10.75], [11.02, 13.37, 4.93], [5.42, 0.12, 6.57], [0.6, 6.77, 9.56], [6.34, 3.84, 9.39], [8.86, 2.37, 7.26], [9.71, 1.81, 1.95], [11.1, 9.03, 9.01], [0.63, 10.24, 8.56], [1.02, 5.91, 0.85], [7.36, 13.05, 3.95], [12.48, 3.56, 8.42]]}}, "density": {"method": "The volume that VASP's r²SCAN+rVV10 gave after the learned potential's quench.", "known_error": "It was about 4% under the measured density in 32 chalcogenide glasses and films.", "g_per_cm3": 4.29}, "thermal_conductivity": {"method": "Calculated by the harmonic theory of Allen and Feldman, in r²SCAN+rVV10 without spin, by our plane-wave PAW DFT code. That relaxed the cell's atoms again at its volume, to 0.003 eV/Å, and found its force constants by perturbation theory, at 300 eV and Γ. They were interpolated to 4×4×4 wavevectors. The long-ranged forces of the Born charges are left out in this cell, where the filled and empty levels at that k-point, which may be a defect's, lie within 0.5 eV, and the levels there are smeared by 0.05 eV. A mode's diffusivity sums its couplings to the others by the heat flux, and we gave that sum's delta function a Gaussian's standard deviation of 0.49 meV, which is four spacings of the lower half of the modes. The modes have Bose–Einstein statistics, and the structure is frozen at every temperature. Anharmonicity, the long free paths of sound waves, any electrons' heat and a film's interfaces are left out.", "known_error": "It usually reads low, and it failed its check on changes. For about 35 chalcogenide glasses and films at room temperature, it gave a median of about 0.75 of the measured value, and 0.6 to 1.15 for eight in ten. Most bulk selenides read about 0.7, as did Ge₂Sb₂Te₅, the best-measured film, while one laboratory's films and two Te-rich glasses mostly read high. It followed the changes among bulk Ge–Ga–Se glasses, but among like tellurides it did worse than assuming none. Other temperatures are unchecked, and many such glasses soften or crystallise below 600 K.", "at_300_k_w_per_m_k": 0.192, "along_x_y_and_z_at_300_k_w_per_m_k": [0.165, 0.191, 0.218], "by_temperature_w_per_m_k": {"100 K": 0.165, "150 K": 0.18, "200 K": 0.186, "250 K": 0.19, "300 K": 0.192, "400 K": 0.194, "500 K": 0.194, "600 K": 0.195}}, "run_times": ["r²SCAN+rVV10 relaxation, perturbation theory and Allen–Feldman sums in our DFT code (100 atoms): 714 s on 16 vCPUs (AMD EPYC)."]}